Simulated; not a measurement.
{"property": "migration barrier of a dopant or an impurity", "host": "TiO2", "host_structure": "rutile", "guest": "Br", "defect": "interstitial Br", "charge": -1, "unpaired_electrons": 0, "choice_of_charge": "A rough first look in r²SCAN tried the charges +1 and −1. This one was taken as the lowest of those over part of the gap. It needn't be the stable one at a given Fermi level.", "definition": "The highest point of the lowest path that was found on which the guest can travel without end in at least one direction, counted from the defect's lowest form (a form is a relaxed local minimum), at a fixed charge and spin. As for diffusion in equilibrium, the path needn't pass through that form, though a guest that starts there has to get out of it first. The guest may take a host atom's site while that atom stays beside it (within 3.3 Å for the lowest form, unless the path has a lower one, and about 4.5 Å on the way, or 0.3 Å more in the larger cell). It leaves out the energy to form the defect, and any trapping at others.", "method": "Plane-wave PAW DFT in our DFT code, on the host's r²SCAN lattice, with the supercell fixed and all atoms free. Forms were relaxed from many starts and joined by climbing-image elastic bands, in r²SCAN at 420 eV, in 72 sites with one mean-value k-point. The search then went on from its low forms and hops in 270 sites with one mean-value k-point. In all it took 184 relaxations and 153 bands in r²SCAN. r²SCAN's barrier is from single points on the deciding structures, at 520 eV with 2×2×2 k-points. HSE06's adds to each of those the change from r²SCAN to HSE06 in the 72-site cell, where both relaxed the forms and the bands. HSE06 had no search of its own. The barrier has no spin polarisation. Single points at 420 eV, with the searches' k-points, then tested the lowest form and the highest saddle against r²SCAN's triplet and, if that lay under 2.5 eV above, against a start with opposite spins. Warnings about magnetism can come from those. A charged cell has a uniform background, and no correction, which would nearly cancel in a barrier. There is no zero-point, thermal, spin–orbit or added dispersion term.", "known_errors": "Against measured barriers of interstitials, r²SCAN missed 13 in covalent semiconductors, mostly silicon, by 0.11 eV on average (at worst 0.75 too low); 5 of H, Li and He in TiO₂, SnO₂ and In₂O₃ by 0.42 eV on average (at worst 1.15 too low); and 10 loosely measured ones, most in nitrides, by 0.43 eV on average (at worst 1.15 too low). HSE06 did about as well. None was of a halogen or in HfO₂, ZrO₂ or Al₂O₃, and a measured barrier can include trapping or be along a harder direction. The search can miss a lower form or path. A second one, with other random starts and twice the effort, moved 3 of 97 barriers by over 0.1 eV. VASP, on the same structures, came within 0.02 eV of 18 r²SCAN barriers of closed-shell defects in hosts with a gap, on average, and 0.11 at worst.", "doubts": ["Some of these results are doubtful; see the notes after them."], "migration_barrier_eV": {"r2SCAN": 1.37, "HSE06": 1.26}, "r2SCAN_barrier_is_for_travel": "in all three dimensions", "directions": {"about": "These are r²SCAN's as relaxed, and those by extent count from form A. Directions and planes are in the conventional cell, and stand for their equivalents, which together may span more dimensions than one path does. All but the lowest had a lighter search, and so are upper bounds.", "r2SCAN_barriers_by_extent_of_travel_eV": {"in all three dimensions": 1.37}, "if_it_never_rests_on_a_host_site": {"r2SCAN_barrier_eV": 0.78, "from_a_form_whose_r2SCAN_energy_is_eV": 0.7, "which_is": "Br between the sites, with a displaced O atom 2.4 Å from it. Nearest to the guest are 6 O at 2.38 to 2.59 Å, 3 Ti at 2.45 to 2.48 Å, 1 Ti at 2.79 Å and 1 O at 2.93 Å."}}, "path": {"about": "Structures and energies here are r²SCAN's as relaxed, before the final single points, and energies count from form A. A letter stands for all of a form's copies by symmetry, and a hop may be taken either way. Up to five of the lowest forms are listed, with those on the path. Other atoms than those named may lie well off their sites.", "forms": {"A": {"r2SCAN_energy_eV": 0.0, "is": "Br 0.3 Å from a site of O, with a displaced O atom 3.5 Å from it. Nearest to the guest are 3 Ti at 2.40 to 2.43 Å and 10 O at 2.73 to 2.99 Å."}, "B": {"r2SCAN_energy_eV": 0.03, "is": "Br 0.4 Å from a site of O, with a displaced O atom 3.9 Å from it. Nearest to the guest are 2 Ti at 2.45 to 2.46 Å and at least 10 O at 2.71 to 3.00 Å."}, "C": {"r2SCAN_energy_eV": 0.09, "is": "Br 0.4 Å from a site of O, with a displaced O atom 3.9 Å from it. Nearest to the guest are 3 Ti at 2.40 to 2.44 Å and at least 9 O at 2.69 to 2.98 Å."}, "D": {"r2SCAN_energy_eV": 0.16, "is": "Br 0.4 Å from a site of O, with a displaced O atom 3.3 Å from it. Nearest to the guest are 3 Ti at 2.49 to 2.57 Å and at least 9 O at 2.71 to 3.05 Å."}, "E": {"r2SCAN_energy_eV": 0.24, "is": "Br 0.4 Å from a site of O, with a displaced O atom 3.0 Å from it. Nearest to the guest are 3 Ti at 2.49 to 2.54 Å and 11 O at 2.69 to 3.07 Å."}, "F": {"r2SCAN_energy_eV": 0.25, "is": "Br 0.4 Å from a site of O, with a displaced O atom 3.1 Å from it. Nearest to the guest are 2 Ti at 2.45 Å, 4 O at 2.72 to 2.79 Å and at least 6 O at 3.00 to 3.06 Å."}, "G": {"r2SCAN_energy_eV": 0.28, "is": "Br 0.3 Å from a site of O, with a displaced O atom 3.3 Å from it. Nearest to the guest are 3 Ti at 2.38 to 2.42 Å and at least 9 O at 2.69 to 2.96 Å."}, "H": {"r2SCAN_energy_eV": 0.46, "is": "Br 0.4 Å from a site of O, with a displaced O atom 3.9 Å from it. Nearest to the guest are 3 Ti at 2.41 to 2.46 Å and at least 9 O at 2.66 to 2.95 Å."}, "I": {"r2SCAN_energy_eV": 0.54, "is": "Br on a site of O, with a displaced O atom 2.9 Å from it. Nearest to the guest are 3 Ti at 2.38 to 2.40 Å and 11 O at 2.71 to 2.97 Å."}, "J": {"r2SCAN_energy_eV": 0.63, "is": "Br on a site of O, with a displaced O atom 3.9 Å from it. Nearest to the guest are 3 Ti at 2.38 to 2.44 Å and at least 9 O at 2.72 to 2.97 Å."}, "K": {"r2SCAN_energy_eV": 0.7, "is": "Br between the sites, with a displaced O atom 2.4 Å from it. Nearest to the guest are 6 O at 2.38 to 2.59 Å, 3 Ti at 2.45 to 2.48 Å, 1 Ti at 2.79 Å and 1 O at 2.93 Å."}, "L": {"r2SCAN_energy_eV": 0.87, "is": "Br 0.9 Å from a site of O, with a displaced O atom 2.4 Å from it. Nearest to the guest are 6 O at 2.37 to 2.76 Å and 3 Ti at 2.54 to 2.65 Å."}, "M": {"r2SCAN_energy_eV": 1.05, "is": "Br 0.7 Å from a site of O, with a displaced O atom 2.5 Å from it. Nearest to the guest are 3 Ti at 2.40 to 2.68 Å and 7 O at 2.54 to 2.84 Å."}, "N": {"r2SCAN_energy_eV": 1.14, "is": "Br between the sites, with a displaced O atom 2.6 Å from it. Nearest to the guest are 4 Ti at 2.55 to 2.81 Å and 10 O at 2.56 to 3.18 Å."}}, "hops": [{"hop": 1, "between": ["B", "D"], "largest_moves": "O by 1.9 Å and O by 1.1 Å", "r2SCAN_energies_along_it_eV": [0.03, 0.34, 0.74, 0.76, 0.83, 0.5, 0.28, 0.17]}, {"hop": 2, "between": ["C", "B"], "largest_moves": "Ti by 1.5 Å", "r2SCAN_energies_along_it_eV": [0.09, 0.27, 0.11, 0.14, 0.03]}, {"hop": 3, "between": ["K", "C"], "largest_moves": "O by 1.7 Å and Br by 0.6 Å", "r2SCAN_energies_along_it_eV": [0.7, 0.99, 0.83, 0.61, 0.34, 0.08]}, {"hop": 4, "between": ["D", "G"], "largest_moves": "Ti by 1.4 Å and Br by 0.5 Å", "r2SCAN_energies_along_it_eV": [0.16, 0.37, 0.29, 0.31, 0.33, 0.28]}, {"hop": 5, "between": ["G", "J"], "largest_moves": "O by 1.1 Å", "r2SCAN_energies_along_it_eV": [0.28, 0.6, 0.82, 0.75, 0.63]}, {"hop": 6, "between": ["J", "A"], "largest_moves": "O by 1.1 Å", "r2SCAN_energies_along_it_eV": [0.63, 0.77, 0.59, 0.19, 0.0]}, {"hop": 7, "between": ["E", "A"], "largest_moves": "O by 1.1 Å and O by 1.1 Å", "r2SCAN_energies_along_it_eV": [0.24, 0.34, 0.4, 0.49, 0.41, 0.13, 0.0]}, {"hop": 8, "between": ["H", "E"], "largest_moves": "Ti by 1.4 Å and Br by 0.6 Å", "r2SCAN_energies_along_it_eV": [0.46, 0.56, 0.65, 0.64, 0.61, 0.37, 0.24]}, {"hop": 9, "between": ["M", "H"], "largest_moves": "Ti by 1.6 Å and Br by 0.8 Å", "r2SCAN_energies_along_it_eV": [1.05, 1.08, 0.96, 0.95, 0.72, 0.46]}, {"hop": 10, "between": ["N", "M"], "largest_moves": "O by 1.5 Å and Br by 0.6 Å", "r2SCAN_energies_along_it_eV": [1.14, 1.11, 1.16, 1.24, 1.18, 1.05]}, {"hop": 11, "between": ["L", "N"], "largest_moves": "O by 1.1 Å and Br by 1.0 Å", "r2SCAN_energies_along_it_eV": [0.87, 1.04, 1.37, 1.26, 1.15, 1.14], "is_the_highest": true}], "a_sequence_of_hops_that_repeats": [1, 2, 3, 3, 2, 1, 4, 5, 6, 7, 8, 9, 10, 11, 11, 10, 9, 8, 7, 6, 5, 4], "at_the_highest_saddle": "Nearest to the guest are 9 O at 2.45 to 3.06 Å, 2 Ti at 2.60 Å and 3 Ti at 2.88 to 3.04 Å."}, "r2SCAN_as_relaxed_by_sites_in_the_supercell_eV": {"72": 1.23, "270": 1.37, "72, for the larger cell's form and saddle": 1.46}, "structures": {"about": "The cells are the host's r²SCAN ones. The atoms are those within 4.5 Å of the guest, in Å from it, as r²SCAN relaxed them. The saddle needn't lie beside the lowest form.", "space_group": "P4_2/mnm (136)", "conventional_cell_ang": [[4.597, 0.0, 0.0], [0.0, 4.597, 0.0], [0.0, 0.0, 2.953]], "supercell_ang": [[13.791, 0.0, 0.0], [0.0, 13.791, 0.0], [0.0, 0.0, 14.767]], "lowest_form": ["Br 0.00 0.00 0.00", "Ti -2.06 -1.22 0.06", "Ti 0.94 1.53 -1.63", "Ti 0.94 1.54 1.63", "O -0.74 -2.13 -1.54", "O -0.93 -2.22 1.32", "O 1.72 2.14 0.00", "O 2.30 -0.11 -1.52", "O 2.30 -0.14 1.54", "O -2.46 -0.26 1.56", "O -2.49 -0.26 -1.53", "O 1.63 -2.48 0.02", "O -0.08 0.32 -2.95", "O -0.13 0.44 2.95", "O -0.56 2.63 -1.50", "O -0.54 2.66 1.48", "Ti 3.15 -0.98 0.02", "Ti -1.19 -1.21 2.91", "Ti -1.46 -1.11 -2.92", "O 0.77 -1.84 2.86", "O -2.88 2.07 0.00", "Ti 0.78 -3.33 1.49", "Ti 0.71 -3.39 -1.45", "Ti -1.56 3.55 0.00", "O -3.15 -2.63 -0.04", "O 1.74 2.13 -3.12", "O 1.76 2.15 3.11", "O 1.66 -2.48 -2.95", "Ti 2.77 -1.35 2.93", "Ti -3.82 1.27 1.49", "O -0.13 -4.32 -0.02", "Ti -3.88 1.24 -1.50", "Ti 3.03 -1.11 -2.92"], "highest_saddle": ["Br 0.00 0.00 0.00", "O 0.31 2.41 0.35", "O 0.39 -1.32 2.13", "Ti 2.58 0.14 0.25", "Ti -0.87 2.14 -1.18", "O 0.28 -1.55 -2.10", "O -2.07 -1.70 0.35", "O -2.42 0.73 -1.20", "O 2.33 0.83 -1.44", "Ti -1.04 -2.46 -1.07", "Ti -0.95 2.19 1.81", "O -0.07 1.25 -2.74", "Ti 1.29 -0.20 -2.74", "O -2.38 0.74 1.76", "O 2.25 0.83 1.90", "O 2.74 -1.61 0.26", "Ti -1.02 -2.50 1.86", "O -0.08 -3.30 0.27", "Ti -3.40 -0.18 0.28", "O -0.09 1.25 3.21", "Ti 1.28 -0.25 3.21", "O -2.02 2.95 0.25", "O -2.07 -1.62 -2.71", "O 0.32 3.70 -1.46", "O -1.96 -1.60 3.27", "O 2.74 3.09 0.26", "O 2.79 -1.54 -2.69", "Ti -3.25 -0.13 -2.66", "O 0.27 3.79 2.05", "Ti 1.09 4.20 0.30", "O 4.27 1.12 0.27", "O -1.88 3.03 -2.67"]}, "notes_on_the_results": {"doubts": ["In r²SCAN another form that isn't compact lies up to 0.2 eV below the one that the barrier counts from. It isn't the zero here, so the barrier may be too low by that much, or the defect may break up before it travels.", "The lowest form's or the saddle's largest moves, in the smaller cell and then in HSE06, add up to over 0.8 Å, so HSE06's value is less sure."]}, "warnings_in_any_run_including_those_set_aside": {"cutoff_below_recommended": "The cutoff of 420 eV is below the recommended 500 eV.", "changed_orbitals": "An atom's p, d or f electrons moved to other orbitals or atoms between two SCF runs.", "neb_end_point": "The first end point is at least 0.093 eV higher than another geometry on the same side of the energy maximum, so the barrier from this end point is underestimated.", "neb_electronic_states": "The barrier may be based on energies from two different electronic states.", "lost_moment": "An atom or the cell lost its initial magnetic moment.", "no_starting_moments": "The calculation may have missed a lower-energy magnetic state."}, "run_times": ["a first look at one charge, with several r²SCAN relaxations side by side, in our DFT code (73 atoms): 159 s on 16 vCPUs (AMD EPYC).", "a stretch of the search, which is many r²SCAN relaxations and elastic bands, in our DFT code, 10 runs (73 to 271 atoms): 1,306 to 7,357 s each on 16 vCPUs (AMD EPYC).", "r²SCAN single point, in our DFT code, 2 runs (73 atoms): 15 to 18 s each on 16 vCPUs (AMD EPYC).", "r²SCAN single point, at the higher cutoff and on the finer mesh, in our DFT code, 7 runs (271 atoms): 290 to 422 s each on 16 vCPUs (AMD EPYC).", "relaxations in r²SCAN and then in HSE06, in our DFT code, 3 runs (73 atoms): 60 to 84 s each on 16 vCPUs (AMD EPYC).", "elastic bands in r²SCAN and then in HSE06, with their ends' relaxations, in our DFT code, 4 runs (73 atoms): 366 to 497 s each on 16 vCPUs (AMD EPYC).", "HSE06 single point, in our DFT code (73 atoms): 39 s on 16 vCPUs (AMD EPYC).", "r²SCAN single points that test a closed shell against spin-polarised states, in our DFT code (271 atoms): 695 s on 16 vCPUs (AMD EPYC).", "r²SCAN and HSE06 single points that test a closed shell against spin-polarised states, in our DFT code, 2 runs (73 atoms): 155 to 189 s each on 16 vCPUs (AMD EPYC)."]}